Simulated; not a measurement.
{"material": "Fm-3m ScSb(100) on P6/mmm ThIr₅(10-10)", "family": "joints between two conductors", "design": {"substrate": "ThIr5", "film": "ScSb", "fit": 1}, "method": "One abrupt interface between two stoichiometric slabs in vacuum, at 0 K, with the film strained to the substrate. Indices are on the axes of each space group's standard setting. Each crystal was relaxed beforehand in r²SCAN+rVV10 in VASP. The learned potential PET-MAD ranked its faces and endings, and with D3 chose the arrangement, and but for magnetic metals and some other magnets set the film's thinning and inner displacements and each slab's far face, which DFT holds as they are. r²SCAN+rVV10 in our DFT code (PAW, 480 eV, dipole correction) relaxed up to 6 Å on each side of the interface, and the same atoms of each slab alone, for up to three pairs of endings. The values are those of the pair with the highest work of separation less the cost of its two cuts, which is the potential's less what the bare slabs gain in DFT.", "check_against_measurements": {"summary": "The works were compared with published values for 30 pairs. The 6 pairs of solid elements, whose values rest on estimated surface energies, were 0.27 J/m² off (root mean square), but the 24 of a metal on a carbide, nitride or boride, mostly measured as liquid drops and then raised by 28% (the median by which the solid metals' calculated surface energies exceed their liquids' measured surface tensions), were 1.3 J/m² too high on average, and their differences hardly beat predicting none (1.15 against 1.26 J/m²). The work functions of 41 faces, nearly all of elements, were 0.31 eV off, and 0.11 eV too low on average. Works between other compounds, and the distance, are unchecked. About a fifth of the library was added after this comparison: most of its magnets, ordered alloys and semimetals, every crystal of over 24 atoms, and those with Pr, Nd or a noble gas.", "properties": {"work of separation": {"bar": "missed, with an error in a change of 1.18 J/m², against a bar of 0.45 and 1.44 for predicting no change", "least_change_taken_as_resolved": "1.45 J/m²"}, "contact potential": {"bar": "missed, with an error in a change of 0.41 eV, against a bar of 0.30 and 0.82 for predicting no change", "least_change_taken_as_resolved": "0.45 eV"}}}, "warnings": ["Nothing tests how far the two crystals would react in time, or whether this interface could be grown. Other faces, endings or oxygen contents can give very different values."], "caution": "Some of these results are doubtful; see the notes after them.", "substrate": {"formula": "ThIr5", "space_group": "P6/mmm", "lattice_lengths_A": [5.281, 5.281, 4.333], "face": "(10-10)", "cells_in_the_ending": 1, "outer_planes_before_relaxing": "Ir, Ir₂ at 0.8 Å, Ir at 1.5 Å", "on_the_relaxed_bare_face": "each element's outermost atom lies at a depth of 0.0 Å for Ir and 2.8 Å for Th", "bare_work_function_eV": 5.63}, "film": {"formula": "ScSb", "space_group": "Fm-3m", "lattice_lengths_A": [5.872, 5.872, 5.872], "face": "(100)", "cells_in_the_ending": 1, "outer_planes_before_relaxing": "ScSb, ScSb at 2.9 Å", "on_the_relaxed_bare_face": "each element's outermost atom lies at a depth of 0.0 Å for Sb and 0.3 Å for Sc", "note": "The lattice lengths are the unstrained crystal's, and the bare levels the strained film's.", "bare_work_function_eV": 4.23}, "fit": "4 cells of ScSb(100) on 3 of ThIr₅(10-10), with [011] along [0001], in 68.6 Å² and 86 atoms; the film is strained by +4.3% and −4.6% in the plane and +0.5% along its normal", "values": {"work_of_separation_J_per_m2": 2.34, "shortest_distance_across_A": 2.45, "contact_potential_eV": -1.4}, "standard_errors": {}, "definitions": {"work_of_separation_J_per_m2": "The energy to part the interface into two relaxed slabs, with the film still strained.", "shortest_distance_across_A": "The shortest distance between an atom of the substrate and one of the film.", "contact_potential_eV": "The film's work function less the substrate's, on the bare faces that join."}, "search": ["the learned potential PET-MAD, with D3's dispersion, relaxed 32 placings of 2 pairs of endings, and has a work of separation of 2.90 J/m² for this one", "ThIr₅ ends, before relaxing and in one cell of its face, in Ir, Ir₂ at 0.8 Å, Ir at 1.5 Å", "ScSb ends, before relaxing and in one cell of its face, in ScSb, ScSb at 2.9 Å"], "other_endings": ["in the same DFT with ThIr₅ ending in ThIr, Ir at 1.5 Å, Ir₂ at 2.3 Å, which ranks 0.11 J/m² behind: contact potential +0.69 eV and work of separation 2.27 J/m², with a bare work function of 3.54 eV for ThIr₅ and Sb–Ir nearest across (its joined cell's furthest atom, of Sc, moved 0.46 Å)"], "bonding": "shortest distance across 2.45 Å (Sc–Ir, the film's atom first); contacts within 1.17 times their covalent radii and 0.7 Å of both atoms' shortest: Sc–Ir 21.9 per nm² at 2.45–3.02 Å, Sb–Ir 18.9 per nm² at 2.67–3.13 Å", "structure": {"cell_A": [[4.333, 0.0, 0.0], [0.0, 15.843, 0.0], [0.0, 0.0, 36.0]], "symbols": "Th Ir Ir Ir Ir Ir Th Ir Ir Ir Ir Ir Th Ir Ir Ir Ir Ir Th Ir Ir Ir Ir Ir Th Ir Ir Ir Ir Ir Th Ir Ir Ir Ir Ir Th Ir Ir Ir Ir Ir Th Ir Ir Ir Ir Ir Th Ir Ir Ir Ir Ir Sc Sb Sc Sb Sc Sb Sc Sb Sc Sb Sc Sb Sc Sb Sc Sb Sc Sb Sc Sb Sc Sb Sc Sb Sc Sb Sc Sb Sc Sb Sc Sb", "substrate_atoms": 54, "positions_from_the_learned_potential_A": [[4.29, 2.4, 6.79], [2.16, 5.43, 6.54], [4.33, 15.64, 7.96], [2.16, 1.02, 9.0], [2.16, 3.68, 8.56], [4.33, 2.53, 9.62], [4.28, 5.22, 11.14], [2.16, 2.68, 11.05], [0.0, 2.64, 12.59], [2.17, 3.96, 13.35], [2.17, 1.32, 13.35], [0.0, 5.24, 14.16], [4.32, 2.59, 15.53], [2.17, 5.45, 15.73], [0.0, 15.7, 16.95], [2.17, 1.01, 18.06], [2.17, 3.61, 17.58], [4.33, 2.59, 18.56], [4.29, 7.68, 6.79], [2.16, 10.71, 6.54], [4.33, 5.08, 7.96], [2.16, 6.3, 9.0], [2.16, 8.96, 8.56], [4.33, 7.81, 9.62], [4.28, 10.5, 11.14], [2.16, 7.96, 11.05], [0.0, 7.92, 12.59], [2.17, 9.24, 13.35], [2.17, 6.6, 13.35], [0.0, 10.51, 14.14], [4.33, 7.77, 15.58], [2.16, 10.65, 15.65], [0.0, 5.1, 17.3], [2.17, 6.27, 18.35], [2.17, 8.88, 17.57], [4.33, 7.98, 18.72], [4.29, 12.96, 6.79], [2.16, 0.15, 6.54], [4.33, 10.36, 7.96], [2.16, 11.58, 9.0], [2.16, 14.24, 8.56], [4.33, 13.09, 9.62], [4.28, 15.78, 11.14], [2.16, 13.25, 11.05], [0.0, 13.2, 12.59], [2.17, 14.52, 13.35], [2.17, 11.88, 13.35], [0.0, 15.78, 14.08], [4.3, 13.07, 15.63], [2.17, 0.05, 15.62], [0.0, 10.35, 17.14], [2.17, 11.44, 18.19], [2.17, 14.17, 17.68], [0.0, 12.85, 18.75], [2.17, 8.52, 29.16], [0.0, 10.5, 29.46], [0.01, 10.49, 26.43], [2.17, 8.52, 26.33], [2.17, 8.54, 23.36], [0.0, 10.51, 23.09], [4.33, 10.47, 19.85], [2.16, 8.16, 20.35], [2.17, 4.56, 29.16], [0.0, 6.54, 29.46], [0.01, 6.53, 26.43], [2.17, 4.55, 26.33], [2.17, 4.59, 23.39], [0.0, 6.55, 23.22], [0.0, 5.85, 20.15], [2.17, 4.06, 20.25], [2.17, 0.6, 29.16], [0.0, 2.58, 29.46], [0.01, 2.57, 26.43], [2.17, 0.59, 26.33], [2.17, 0.53, 23.55], [0.0, 2.6, 23.71], [0.0, 2.42, 21.03], [2.17, 0.62, 20.75], [2.17, 12.48, 29.16], [0.0, 14.46, 29.46], [0.01, 14.46, 26.43], [2.17, 12.48, 26.33], [2.17, 12.48, 23.4], [0.0, 14.42, 23.41], [4.33, 15.34, 19.41], [2.17, 13.02, 20.36]], "relaxed_positions_A": [[4.29, 2.4, 6.79], [2.16, 5.43, 6.54], [4.33, 15.64, 7.96], [2.16, 1.02, 9.0], [2.16, 3.68, 8.56], [4.33, 2.53, 9.62], [4.28, 5.22, 11.14], [2.16, 2.68, 11.05], [0.0, 2.64, 12.59], [2.17, 3.96, 13.35], [2.17, 1.32, 13.35], [0.0, 5.24, 14.21], [4.33, 2.57, 15.54], [2.17, 5.44, 15.74], [0.0, 15.73, 16.97], [2.17, 1.06, 18.07], [2.17, 3.65, 17.62], [4.33, 2.63, 18.64], [4.29, 7.68, 6.79], [2.16, 10.71, 6.54], [4.33, 5.08, 7.96], [2.16, 6.3, 9.0], [2.16, 8.96, 8.56], [4.33, 7.81, 9.62], [4.28, 10.5, 11.14], [2.16, 7.96, 11.05], [0.0, 7.92, 12.59], [2.17, 9.24, 13.35], [2.17, 6.6, 13.35], [0.0, 10.52, 14.14], [4.33, 7.85, 15.59], [2.17, 10.62, 15.65], [0.0, 5.14, 17.27], [2.17, 6.26, 18.34], [2.17, 8.94, 17.67], [4.33, 7.96, 18.76], [4.29, 12.96, 6.79], [2.16, 0.15, 6.54], [4.33, 10.36, 7.96], [2.16, 11.58, 9.0], [2.16, 14.24, 8.56], [4.33, 13.09, 9.62], [4.28, 15.78, 11.14], [2.16, 13.25, 11.05], [0.0, 13.2, 12.59], [2.17, 14.52, 13.35], [2.17, 11.88, 13.35], [0.0, 15.77, 14.09], [4.33, 13.09, 15.64], [2.17, 0.02, 15.62], [0.0, 10.4, 17.15], [2.17, 11.5, 18.16], [2.17, 14.23, 17.77], [0.0, 12.88, 18.8], [2.16, 8.55, 29.25], [-0.0, 10.53, 29.55], [0.0, 10.52, 26.52], [2.17, 8.54, 26.43], [2.17, 8.55, 23.42], [0.0, 10.54, 23.22], [4.33, 10.5, 19.92], [2.17, 8.27, 20.38], [2.16, 4.59, 29.25], [-0.0, 6.57, 29.55], [0.0, 6.56, 26.52], [2.17, 4.58, 26.43], [2.17, 4.6, 23.51], [0.0, 6.56, 23.45], [-0.0, 6.09, 20.44], [2.17, 4.25, 20.22], [2.16, 0.63, 29.25], [-0.0, 2.61, 29.55], [0.0, 2.6, 26.52], [2.17, 0.62, 26.43], [2.17, 0.6, 23.62], [0.0, 2.62, 23.79], [-0.0, 2.6, 21.09], [2.17, 0.81, 20.74], [2.16, 12.51, 29.25], [-0.0, 14.49, 29.55], [0.0, 14.49, 26.52], [2.17, 12.51, 26.43], [2.17, 12.53, 23.46], [0.0, 14.48, 23.51], [4.33, 15.39, 19.47], [2.17, 13.05, 20.39]], "largest_force_eV_per_A": 0.042}, "notes_on_the_results": {"warnings": ["The joined cell has rearranged, moving an atom of Sc in ScSb by 1.4 Å, and another search could end elsewhere."]}, "run_times": ["structure search with the learned potential PET-MAD and D3 (86 atoms): 161 s on 16 vCPUs (AMD EPYC).", "r²SCAN+rVV10 relaxation of a slab in our DFT code, 5 runs (32 to 86 atoms): 35 to 527 s each on 16 vCPUs (AMD EPYC).", "r²SCAN+rVV10 single point of a slab in our DFT code, 5 runs (32 to 86 atoms): 23 to 178 s each on 16 vCPUs (AMD EPYC, Intel Xeon)."]}